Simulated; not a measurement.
{"formula": "Sn0.75Rh0.25S", "space_group": "Pnma", "property": "random alloy", "of": {"alloy": "Sn1-xRhxS", "x": 0.25}, "method": {"name": "r²SCAN+rVV10 on a special quasirandom cell of 64 atoms, at 0 K and without the entropy of mixing; the gap is HSE06's without spin–orbit coupling, from that cell's highest filled level to its lowest empty one", "program": "The DFT code, and icet 4.0 for the arrangement", "known_error": "In our tests on 13 compounds of Ru, Rh or Os without moments, to which it gave under 2.3 eV, HSE06's gap was always wider than the measured one, by 0.35 eV on average."}, "notes": ["The gap is that of one small arrangement, whose outermost levels may lie on a few atoms, so it can differ in a larger cell.", "Sn and Rh differ by an odd number of valence electrons. The cell has no spin and no defect to compensate that, where a real alloy may trap or compensate its carriers."], "caution": "Some of these results are doubtful; see the notes after them.", "structure": {"cell": {"a": 9.084, "b": 3.81, "c": 5.057}, "sites": [[{"Sn": 0.75, "Rh": 0.25}, "4c", 0.0778, 0.25, 0.1949], ["S", "4c", 0.3403, 0.25, -0.0105]], "relaxed_in": "r²SCAN+rVV10", "starting_structure": "one between the relaxed SnS and RhS, both begun in the structure of SnS, which is a measured one from the Crystallography Open Database"}, "values": {"band_gap_eV": 0.32, "mixing_energy_meV_per_atom": 59.5, "interaction_parameter_eV_per_shared_site": 0.635, "formation_energy_eV_per_atom": -0.442, "density_g_per_cm3": 5.58, "volume_Å3_per_atom": 21.86, "volume_above_vegards_law_percent": -1.6}, "ground_state": {"method": "r²SCAN+rVV10", "program": "dft", "energy_above_hull_meV_per_atom": 147}, "notes_on_the_results": {"notes": ["The cell didn't keep the structure that is given, since its atoms moved up to 2.5 Å from their sites, so its values are those of a distorted form.", "RhS keeps this space group, but differs much from SnS in its atoms' places or its cell's shape, and the mixing energy and Vegard's law are taken from that form.", "Among measured and predicted phases the hull is of Rh2Sn3S3 (R-3), Sn2S3 (Pnma) and SnS2 (P-3m1), and lies 87 meV per atom below those end members.", "Neither end member was found to have moments, and the cell was calculated without spin. Another cell, which was started with parallel spins on Rh, gave a mixing energy of 59.5 meV per atom, at x = 0.25.", "The structure is the supercell's average, in SnS's symmetry, and the atoms lie up to 2.51 Å from its sites. A learned potential took the relaxation's first steps, and DFT finished it.", "The formation energy is relative to grey Sn, fcc Rh and orthorhombic S₈."]}, "run_times": {"this_property": ["r²SCAN+rVV10 single point, 2 runs (8 atoms): 5 s (32 k-points) and 6 s (50 k-points, spin-polarised) on 4 vCPUs.", "r²SCAN+rVV10 relaxation, 2 runs (8 atoms, 9 steps): 12 s (50 k-points) and 20 s (210 k-points) on 4 vCPUs.", "r²SCAN+rVV10 single point with band energies, 4 runs (8 atoms, 50 k-points): from 5 s (bands at 25 k-points) to 9 s (bands at 91 k-points) on 4 vCPUs (AMD EPYC), summing to 25 s.", "r²SCAN+rVV10+SOC single point with band energies (8 atoms, 32 k-points, bands at 15 k-points): 31 s on 4 vCPUs (AMD EPYC 7R43).", "The learned potential PET-MAD, first guess at the structure, which DFT may not use (8 atoms): 11 s on 4 vCPUs (AMD EPYC).", "r²SCAN+rVV10 single point, 6 runs (8 atoms): from 3 s (252 k-points, light settings) to 8 s (50 k-points, spin-polarised) on 4 vCPUs (AMD EPYC), summing to 36 s.", "r²SCAN+rVV10 single point, 2 runs (64 atoms, 80 k-points): 2.7 to 6.2 min each on 16 vCPUs.", "r²SCAN+rVV10 relaxation, 8 runs: from 5 s (8 atoms, 320 k-points, 6 steps) to 8.9 min (64 atoms, 36 k-points, spin-polarised, 4 steps) on 16 vCPUs, summing to 18 min.", "r²SCAN+rVV10 relaxation (8 atoms, 120 k-points, 4 steps): 6 s on 4 vCPUs (AMD EPYC).", "r²SCAN+rVV10 single point with band energies, 5 runs: from 9 s (8 atoms, 360 k-points, bands at 293 k-points) to 1.9 min (64 atoms, 24 k-points, bands at 76 k-points) on 16 vCPUs, summing to 4.8 min.", "The learned potential PET-OMat, relaxations of the shaken end members, with the choice of their supercell (64 atoms): 34 s on 4 vCPUs (AMD EPYC).", "icet and the learned potential PET-OMat, search for a special quasirandom structure, and its relaxation to start DFT from (64 atoms): 94 s on 4 vCPUs (AMD EPYC).", "r²SCAN+rVV10 relaxation, unconverged, 2 runs (64 atoms, 36 k-points, 6 steps): 2.8 min and 18 min (spin-polarised) on 16 vCPUs.", "HSE06 single point with band energies, 2 runs (64 atoms, 4 k-points): 1.9 min (bands at 3 k-points) and 19 min (bands at 14 k-points) on 32 vCPUs.", "HSE06 single point (64 atoms, 4 k-points): 91 s on 32 vCPUs (Intel Xeon).", "Together these used 26 vCPU-hours.", "Of these, the runs added for a random alloy's supercell (methods run: r²SCAN+rVV10, a learned potential, HSE06) used 26 vCPU-hours.", "A calculation may also rest on runs that weren't added for it.", "Its runs, timed or not, include those on its pure end members."]}}